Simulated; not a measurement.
{"formula": "CuAlSe2", "space_group": "I-42d", "property": "shifts of the vibrations at Γ with pressure", "method": {"name": "harmonic modes at Γ, from force constants by perturbation theory in r²SCAN, in cells with 2% less and more volume, with the shape and atoms relaxed", "program": "The DFT code, with our own scripts for the modes and their slopes", "known_error": "In our tests on 14 insulators without moments, half of 62 measured slopes, all under 10 cm⁻¹ per GPa, were met within 0.4, and nine in ten within 1.1."}, "notes": ["A Grüneisen parameter is −d ln ν/d ln V, and a slope is that times the frequency over the bulk modulus, both at zero pressure and 0 K.", "In our tests, two codes' Grüneisen parameters differed by up to 0.15 for lines above 170 cm⁻¹, and mostly by up to 0.4 for those from 90 to 150, and none under 90 was compared. For a line near 90 cm⁻¹ that pressure softens fast, they were −5.9 and −4.4.", "Polar modes are taken at their transverse frequencies.", "The remaining notes are on the crystal's structure and ground state.", "r²SCAN puts Cu's and Ag's filled d levels too high, so such a compound's gap is typically 0.6 to 1.1 eV too narrow, and can close."], "values": {"highest_mode_slope_cm-1_per_GPa": 6.0, "highest_mode_gruneisen_parameter": 1.17, "least_gruneisen_parameter_of_modes_from_50_cm-1": -1.0, "modes": [{"frequency_cm-1": 65, "symmetry": "E", "allowed_in": "Raman and infrared", "gruneisen_parameter": -1.0, "slope_cm-1_per_GPa": -0.9, "kinetic_energy_and_motion": "Cu 59%, Se 38%"}, {"frequency_cm-1": 91, "symmetry": "B2", "allowed_in": "Raman and infrared", "gruneisen_parameter": 0.2, "slope_cm-1_per_GPa": 0.3, "kinetic_energy_and_motion": "Cu 42%, Se 42%, Al 16%"}, {"frequency_cm-1": 94, "symmetry": "B1", "allowed_in": "Raman", "gruneisen_parameter": 0.8, "slope_cm-1_per_GPa": 1.1, "kinetic_energy_and_motion": "Cu 69%, Se 26%"}, {"frequency_cm-1": 112, "symmetry": "E", "allowed_in": "Raman and infrared", "gruneisen_parameter": 0.1, "slope_cm-1_per_GPa": 0.2, "kinetic_energy_and_motion": "Se 53%, Cu 30%, Al 17%"}, {"frequency_cm-1": 162, "symmetry": "E", "allowed_in": "Raman and infrared", "gruneisen_parameter": 2.1, "slope_cm-1_per_GPa": 4.8, "kinetic_energy_and_motion": "Cu 49%, Se 44%; stretches Cu–Se"}, {"frequency_cm-1": 178, "symmetry": "A2", "allowed_in": "neither Raman nor infrared", "gruneisen_parameter": 1.67, "slope_cm-1_per_GPa": 4.1, "kinetic_energy_and_motion": "Se 100%; stretches Cu–Se"}, {"frequency_cm-1": 186, "symmetry": "B1", "allowed_in": "Raman", "gruneisen_parameter": 1.77, "slope_cm-1_per_GPa": 4.6, "kinetic_energy_and_motion": "Se 64%, Cu 30%; stretches Cu–Se"}, {"frequency_cm-1": 186, "symmetry": "A1", "allowed_in": "Raman", "gruneisen_parameter": 1.46, "slope_cm-1_per_GPa": 3.8, "kinetic_energy_and_motion": "Se 100%"}, {"frequency_cm-1": 188, "symmetry": "E", "allowed_in": "Raman and infrared", "gruneisen_parameter": 2.64, "slope_cm-1_per_GPa": 6.9, "kinetic_energy_and_motion": "Se 63%, Cu 36%; stretches Cu–Se"}, {"frequency_cm-1": 190, "symmetry": "B2", "allowed_in": "Raman and infrared", "gruneisen_parameter": 2.29, "slope_cm-1_per_GPa": 6.0, "kinetic_energy_and_motion": "Se 66%, Cu 32%; stretches Cu–Se"}, {"frequency_cm-1": 212, "symmetry": "A2", "allowed_in": "neither Raman nor infrared", "gruneisen_parameter": 1.14, "slope_cm-1_per_GPa": 3.4, "kinetic_energy_and_motion": "Se 100%"}, {"frequency_cm-1": 335, "symmetry": "B2", "allowed_in": "Raman and infrared", "gruneisen_parameter": 1.47, "slope_cm-1_per_GPa": 6.8, "kinetic_energy_and_motion": "Al 71%, Se 29%; stretches Al–Se"}, {"frequency_cm-1": 338, "symmetry": "E", "allowed_in": "Raman and infrared", "gruneisen_parameter": 1.54, "slope_cm-1_per_GPa": 7.2, "kinetic_energy_and_motion": "Al 76%, Se 24%; stretches Al–Se"}, {"frequency_cm-1": 359, "symmetry": "E", "allowed_in": "Raman and infrared", "gruneisen_parameter": 1.11, "slope_cm-1_per_GPa": 5.5, "kinetic_energy_and_motion": "Al 86%; stretches Al–Se"}, {"frequency_cm-1": 367, "symmetry": "B1", "allowed_in": "Raman", "gruneisen_parameter": 1.17, "slope_cm-1_per_GPa": 6.0, "kinetic_energy_and_motion": "Al 89%; stretches Al–Se"}], "bulk_modulus_GPa": 72, "percent_change_of_axes_for_1_percent_of_volume": {"a": 0.35, "c": 0.3}}, "measured": ["Measured: bulk modulus 84 GPa (chalcopyrite)."], "structure": {"cell": {"a": 5.595, "c": 11.049}, "sites": [["Cu", "4a", 0, 0, 0], ["Al", "4b", 0, 0, 0.5], ["Se", "8d", 0.2526, 0.25, 0.125]], "relaxed_in": "r²SCAN", "starting_structure": "a measured one from the Crystallography Open Database"}, "ground_state": {"method": "r²SCAN", "program": "dft", "energy_above_hull_meV_per_atom": 0, "magnetic_order": "none"}, "notes_on_the_results": {"notes": ["A separate calculation of its harmonic spectrum, by frozen waves, found no imaginary mode at its own wavevectors."]}, "run_times": {"this_property": ["r²SCAN relaxation in a fixed cell, 4 runs (8 atoms, 245 k-points): from 11 s (1 step) to 32 s (2 steps) on 4 vCPUs, summing to 90 s.", "r²SCAN relaxation in a fixed cell (8 atoms, 245 k-points, 2 steps): 6 s on 16 vCPUs (AMD EPYC).", "r²SCAN DFPT Γ-point phonons with their ground state, 3 runs (8 atoms, 147 k-points): 53 to 73 s each on 4 vCPUs, summing to 3.0 min.", "Together these used 20 vCPU-minutes."]}}